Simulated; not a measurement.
{"formula": "SrPd4Zn2Al", "space_group": "R-3m", "property": "relaxed structure and formation energy", "method": {"name": "r²SCAN", "program": "dft", "known_error": "On alloys and other crystals with few anions or none in our tests, it missed measured formation enthalpies by 0.05 eV per atom and volumes by 1.5% on average. Its competing phases and elements may have used any of our builds. Put on one zero, their energies agreed within 0.13 meV per atom in nine of ten, but about one magnetic run in fifty ended in another state."}, "notes": ["A learned potential took the relaxation's first steps, and DFT finished it. No distortion of lower symmetry was looked for, except any that an order of spins or orbitals brings, so the crystal may be unstable against one.", "The hull is built from a list of measured and predicted phases of these elements, in the same method. Most of those were relaxed by a learned potential and then loosely by DFT, which in a few left the potential's cell as it was.", "In our tests the cohesive energies of 22 transition metals missed by 0.4 eV per atom on average, and a compound carries its elements' errors in proportion.", "The states at the Fermi level are averaged over about 0.1 eV.", "A label such as Pd1 counts that element's sites, in the structure's order.", "Our list of phases has no other structure of this formula, so none was compared."], "structure": {"cell": {"a": 4.305, "c": 26.554}, "sites": [["Sr", "3a", 0, 0, 0], ["Pd", "6c", 0, 0, 0.1343], ["Pd", "6c", 0, 0, 0.409], ["Zn", "6c", 0, 0, 0.2366], ["Al", "3b", 0, 0, 0.5]], "relaxed_in": "r²SCAN", "before_relaxation": {"source": "a calculated one from the Alexandria database", "space_group": "R-3m", "cell": {"a": 4.353, "c": 26.674}, "sites": [["Sr", "3a", 0, 0, 0], ["Pd", "6c", 0, 0, 0.1342], ["Pd", "6c", 0, 0, 0.4083], ["Zn", "6c", 0, 0, 0.237], ["Al", "3b", 0, 0, 0.5]]}}, "values": {"formation_energy_eV_per_atom": -0.647, "energy_above_hull_meV_per_atom": 91, "cohesive_energy_eV_per_atom": 3.74, "band_gap_eV": 0.0, "states_at_fermi_level_per_eV_per_atom": 0.48, "unenhanced_sommerfeld_coefficient_mJ_per_K2_per_mol_of_atoms": 1.13, "density_g_per_cm3": 7.84, "volume_Å3_per_atom": 17.76, "magnetic_order": "none", "dimensions_of_bonding": 3, "is_polar": false, "nearest_neighbours_Å": {"Pd–Al": 2.42, "Pd–Zn": 2.55, "Sr–Pd": 3.2}, "neighbours": {"Sr": "8 Pd (6 at 3.20 and 2 at 3.57 Å) and 6 Zn at 3.57 Å", "Pd1": "3 Al at 2.63 Å, 4 Zn (3 at 2.68 and 1 at 2.72 Å), 6 Pd (3 at 2.93 and 3 at 3.02 Å) and 1 Sr at 3.57 Å", "Pd2": "1 Al at 2.42 Å, 3 Zn at 2.55 Å, 3 Pd at 2.93 Å and 3 Sr at 3.20 Å", "Zn": "7 Pd (3 at 2.55, 3 at 2.68 and 1 at 2.72 Å), 3 Al at 3.10 Å and 3 Sr at 3.57 Å", "Al": "8 Pd (2 at 2.42 and 6 at 2.63 Å) [cube]"}, "lowest_mixture_of_other_formulas": [{"formula": "SrPd3Zn2", "space_group": "P6/mmm", "share_of_atoms": 0.75, "formation_energy_eV_per_atom": -0.676, "structure_is_from": "Alexandria"}, {"formula": "PdAl", "space_group": "P2_13", "share_of_atoms": 0.25, "formation_energy_eV_per_atom": -0.926, "structure_is_from": "the Materials Project"}], "energy_above_that_mixture_meV_per_atom": 91}, "notes_on_the_results": {"notes": ["The formation energy is relative to fcc Sr (ferromagnetic in r²SCAN, unlike the real metal; the moments lower that metal by about 8 meV per Sr atom), fcc Pd (ferromagnetic in r²SCAN, unlike the real metal; the moments lower that metal by about 10 meV per Pd atom), hcp Zn and fcc Al.", "No lower state came from starting with parallel spins."]}, "run_times": {"relaxation_and_ground_state": ["The learned potential PET-MAD, first guess at the structure, which DFT may not use (8 atoms): 12 s on 4 vCPUs (AMD EPYC).", "r²SCAN single point, 5 runs (8 atoms): from 7 s (256 k-points, light settings) to 24 s (81 k-points, spin-polarised) on 4 vCPUs, summing to 72 s.", "r²SCAN relaxation, 2 runs (8 atoms): 7 s (338 k-points, 6 steps) and 11 s (722 k-points, 5 steps) on 16 vCPUs (AMD EPYC).", "r²SCAN single point with band energies (8 atoms, 392 k-points, bands at 156 k-points): 10 s on 16 vCPUs (AMD EPYC).", "Together these used 13 vCPU-minutes."]}}